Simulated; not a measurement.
{"formula": "FeNi2Ir", "space_group": "Pmmn", "property": "electric field gradients and quadrupole couplings", "method": {"name": "r²SCAN", "program": "our DFT code", "known_error": "These runs use our DFT code's usual PAW data, as the ground state did."}, "notes": ["The gradients are for atoms at rest. Vzz is the tensor's principal value of largest size. A coupling is the size of eQVzz/h, for the isotope's tabulated quadrupole moment Q (Stone, IAEA, INDC(NDS)-0833, 2021).", "Spin–orbit coupling is left out, which can move the gradients at and beside Ir. In our tests it moved some heavy elements' by next to nothing, and Bi's in Bi₂Se₃ by over half.", "The gradients are those of the magnetic state, whose order, uneven filling of the orbitals or slight distortion can give a site a gradient or an asymmetry that the structure's symmetry forbids. Where it makes a site's atoms differ, the largest is given. An NQR line leaves out the hyperfine field of that order, which would split it.", "The remaining notes are on the crystal's structure and ground state.", "r²SCAN puts the magnetic metals Cr, Fe and Co too low in energy beside many of their compounds, so one that has been made can seem unstable, most of all where that element is among its competing phases.", "The magnetic orders were compared without spin–orbit coupling, which is strong on Ir, and can change which is lowest.", "r²SCAN can give a metal moments that are too large, or that the real one lacks, and can choose the wrong order."], "caution": "Some of these results are doubtful; see the notes after them.", "values": {"sites": {"Fe": {"Vzz_1e21_V_per_m2": 0.71, "asymmetry": 0.49}, "Ni": {"Vzz_1e21_V_per_m2": 2.19, "asymmetry": 0.25, "isotope": "61Ni", "quadrupole_coupling_size_MHz": 8.59, "highest_NQR_line_MHz": 4.34}, "Ir": {"Vzz_1e21_V_per_m2": -5.16, "asymmetry": 0.27, "Vzz_axis": "along a", "isotope": "191Ir", "quadrupole_coupling_size_MHz": 102, "highest_NQR_line_MHz": 51.6}}}, "structure": {"origin_choice": 2, "cell": {"a": 4.163, "b": 5.13, "c": 4.48}, "sites": [["Fe", "2a", 0.25, 0.25, 0.1696], ["Ni", "4e", 0.25, 0.0016, 0.6603], ["Ir", "2b", 0.25, 0.75, 0.1684]], "relaxed_in": "r²SCAN", "starting_structure": "a calculated one from the Alexandria database"}, "ground_state": {"method": "r²SCAN", "program": "our DFT code", "energy_above_hull_meV_per_atom": 25, "magnetic_order": "ferromagnetic"}, "notes_on_the_results": {"notes": ["By Löwdin's projections in our DFT code, Ir's d orbitals hold 8.17 electrons, and dxy + dx²−y² − (dxz + dyz)/2 − dz² is −0.03, with z along the axis of Vzz. These counts move charge from anions to cations, so they compare only between sites with like neighbours, and to about 0.03 electron. A positive imbalance makes Vzz more positive, but uneven p orbitals, which aren't counted, often outweigh it.", "The gradient at Ir is less sure than the known error says.", "The gradient at Ni is less sure than the known error says. In our repeats of gradients over 0.3 × 10²¹ V/m² that passed our other checks, our DFT code's and VASP's sizes differed by over a quarter at 17 of 48 sites of Ni, against 4% of the sites of most other elements.", "At Fe and Ni, a coarser mesh of k-points may change the gradient by up to a quarter, or by 0.04 × 10²¹ V/m² where it is small."]}, "run_times": {"this_property": ["Our DFT code, r²SCAN single point with electric field gradients (8 atoms, 4,004 k-points, spin-polarised): 54 s on 16 vCPUs (Intel Xeon).", "Our DFT code, r²SCAN single point with electric field gradients on a coarser k-mesh as a check (8 atoms, 1,980 k-points, spin-polarised): 61 s on 16 vCPUs (Intel Xeon).", "Our DFT code, r²SCAN single point (8 atoms, 896 k-points, spin-polarised): 36 s on 16 vCPUs (AMD EPYC).", "Together these used 40 vCPU-minutes."]}}